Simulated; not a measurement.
{"formula": "VWMo6", "space_group": "P4/mmm", "property": "electron–phonon coupling and superconductivity", "method": {"name": "Harmonic phonons and their coupling to the electrons by linear response in PBEsol, with spin–orbit coupling, and then the isotropic Eliashberg equations, with an assumed μ* of 0.13, the conventional value (arXiv:cond-mat/9604124), which we take at the phonons' root mean square energy", "program": "dft", "known_error": "In our tests on 11 heavy superconductors it gave 0.4 to 3.4 times the measured transition temperatures, and typically 0.8 times."}, "notes": ["The mesh of phonons stands for a supercell 12 Å wide. The electrons' smearing of 0.4 eV, with which the phonons were calculated, can hide a weak charge-density wave. For the sums over the Fermi surface, the phonons and their coupling were interpolated onto a much denser mesh.", "A transition temperature of zero means that none was found down to 0.1 K.", "It's in PBEsol since we don't run r²SCAN's linear response with spin–orbit coupling."], "caution": "Some of these results are doubtful; see the notes after them.", "structure": {"cell": {"a": 4.43, "c": 6.265}, "sites": [["V", "1a", 0, 0, 0], ["W", "1d", 0.5, 0.5, 0.5], ["Mo", "1b", 0, 0, 0.5], ["Mo", "1c", 0.5, 0.5, 0], ["Mo", "4i", 0, 0.5, 0.2474]], "relaxed_in": "r²SCAN", "starting_structure": "a calculated one from the Open Quantum Materials Database"}, "values": {"electron_phonon_coupling_lambda": 0.31, "lambda_by_the_element_that_moves": {"V": 0.04, "W": 0.04, "Mo": 0.23}, "three_lowest_branches_share_of_lambda_percent": 12, "most_strongly_coupled_share_of_the_zone_that_gives_half_of_lambda_percent": 39, "superconducting_temperature_K": 0.0, "superconducting_temperature_at_other_mu_star_K": {"0.10": 0.15, "0.16": 0}, "superconducting_temperature_anisotropic_K": 0.0, "sommerfeld_coefficient_with_phonon_enhancement_mJ_per_K2_per_mol_of_formula_units": 13, "states_of_both_spins_at_fermi_level_per_eV_per_atom": 0.51, "plasma_energy_eV": 6.7, "root_mean_square_fermi_speed_1e6_m_per_s": 0.71, "coupling_weighted_logarithmic_mean_phonon_energy_meV": 24, "coupling_weighted_root_mean_square_phonon_energy_meV": 26, "lambda_times_mean_square_phonon_energy_meV2": 200, "phonon_energy_below_which_half_of_lambda_lies_meV": 25, "highest_phonon_energy_meV": 36}, "ground_state": {"method": "r²SCAN", "program": "dft", "energy_above_hull_meV_per_atom": 2, "magnetic_order": "none"}, "notes_on_the_results": {"notes": ["The values aren't for the structure given, but for the one to which it relaxes again in PBEsol without spin–orbit coupling, where its volume is 1.9% smaller.", "With an eighth of the points on the mesh for the Fermi surface, λ comes out within 1%. The full mesh's density of states is within 3% of the converged one. The phonons' own mesh wasn't refined. At q = (0.5, 0, 0), q = (0.5, 0, 0.5), q = (0.5, 0.5, 0) and q = (0.5, 0.5, 0.5) in the reciprocal axes of the cell that is given, where a distortion would double the primitive cell, the phonons are merely interpolated, so an instability there could be missed."]}, "run_times": {"this_property": ["PBEsol single point, 2 runs (8 atoms): 4 s (72 k-points) and 8 s (720 k-points) on 4 vCPUs (Intel Xeon).", "PBEsol relaxation, 2 runs (8 atoms): 9 s (294 k-points, 6 steps) and 13 s (720 k-points, 4 steps) on 4 vCPUs (Intel Xeon).", "PBEsol+SOC DFPT electron–phonon coupling with its ground state, Boltzmann resistivity and Eliashberg equations (8 atoms, 486 k-points, 18-point q-mesh, 9,216-point fine k- and q-mesh): 41 min on 60 vCPUs (Intel Xeon).", "Together these used 41 vCPU-hours."]}}